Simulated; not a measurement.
{"formula": "BaZnOS", "space_group": "Cmcm", "property": "spin–orbit splittings at the band edges", "method": {"name": "r²SCAN with spin–orbit coupling", "program": "dft", "known_error": "In our tests on 11 semiconductors with no atom heavier than tellurium, r²SCAN's split-off energies were typically 5% under the measured ones (in Carrier and Wei, arXiv:cond-mat/0403409), while its gaps are usually too narrow, and its spin splittings have had only one test against measurement (Sakano et al., arXiv:1205.3005)."}, "notes": ["The bands, and so the gap, were made self-consistent with spin–orbit coupling, with no atom moved.", "The crystal has an inversion, which with time reversal keeps every level twofold, so no band's spins are split.", "Coordinates of k are in the reciprocal axes of the conventional cell.", "The remaining notes are on the crystal's structure and ground state.", "The gap in r²SCAN is typically 20 to 30% too narrow, by our tests."], "values": {"r²SCAN_gap_without_the_coupling_eV": 2.69, "r²SCAN_gap_with_the_coupling_eV": 2.68, "valence_top_at": "Γ", "conduction_bottom_at": "zone-boundary point k = (0, 1, 0)", "valence_spin_splitting_meV": 0, "valence_spin_splitting_coefficient_α_eV_Å": 0, "conduction_spin_splitting_meV": 0, "conduction_spin_splitting_coefficient_α_eV_Å": 0}, "measured": ["Measured: band gap 3.9 eV (powder, diffuse reflectance)."], "structure": {"cell": {"a": 3.955, "b": 12.904, "c": 6.125}, "sites": [["Ba", "4c", 0, 0.3926, 0.25], ["Zn", "4c", 0, 0.0971, 0.25], ["O", "4a", 0, 0, 0], ["S", "4c", 0, 0.6918, 0.25]], "relaxed_in": "r²SCAN", "starting_structure": "a measured one from the Crystallography Open Database"}, "ground_state": {"method": "r²SCAN", "program": "dft", "energy_above_hull_meV_per_atom": 0, "magnetic_order": "none"}, "notes_on_the_results": {"notes": ["Without the coupling, neither edge is a threefold level that lies clear of the other bands, so no split-off energy is given."]}, "run_times": {"this_property": ["r²SCAN+SOC single point with band energies (8 atoms, 60 k-points, with a search for the band edges): 44 s on 16 vCPUs (Intel Xeon)."]}}